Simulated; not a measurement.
{"formula": "Sb2Te2Se", "space_group": "R3m", "property": "lattice thermal conductivity", "of": {"temperature_K": 600}, "method": {"name": "the phonons' Boltzmann equation with three-phonon, four-phonon and isotope scattering, and wave-like tunnelling between branches, on forces from r²SCAN+rVV10", "program": "The DFT code, phono3py 4.13 and FourPhonon 1.3, with our own scripts for the force constants", "known_error": "In our tests near 300 K, some in PBEsol, crystals that were too anharmonic for this method or had imaginary modes came out at 0.3 to 4 times the measured value."}, "notes": ["Te and Se are ordered here on sites with like surroundings, over which a real sample may mix them at random. The conductivity is the ordered model's. Scattering by disorder is left out, so the disordered alloy's may be several times lower, above all where it mixes unlike masses.", "An element's sites are numbered in the order in which the structure lists them.", "Wavevectors q are in the reciprocal axes of the conventional cell.", "The values leave out spin–orbit coupling.", "The remaining notes are on the crystal's structure and ground state.", "The ground state's two gaps alone don't show whether spin–orbit coupling has inverted the bands.", "Without spin–orbit coupling, a narrow gap in r²SCAN+rVV10 of a compound of Sb, Te, Hg or Tl can be too wide as well as too narrow.", "With spin–orbit coupling a gap in r²SCAN+rVV10 is usually too narrow, unless the bands are inverted, so it needn't be nearer the real one than the gap without."], "caution": "Some of these results are doubtful; see the notes after them.", "values": {"conductivity_W_per_m_K": null}, "structure": {"cell": {"a": 4.202, "c": 30.187}, "sites": [["Sb", "3a", 0, 0, 0], ["Sb", "3a", 0, 0, 0.1995], ["Te", "3a", 0, 0, 0.3906], ["Te", "3a", 0, 0, 0.5986], ["Se", "3a", 0, 0, 0.8178]], "relaxed_in": "r²SCAN+rVV10", "starting_structure": "a calculated one from the Alexandria database"}, "ground_state": {"method": "r²SCAN+rVV10", "program": "dft", "energy_above_hull_meV_per_atom": 30, "magnetic_order": "none"}, "notes_on_the_results": {"notes": ["The conductivity isn't settled, since at 600 K the calculated widths of its phonons are on average 27.2% of their frequencies, counting none as over 100%, and we trust this perturbation theory only up to 8%. The fitted force constants give no imaginary phonon.", "Much of the heat would pass by tunnelling between modes, which this method overestimates in a crystal of weakly bound layers, chains or molecules. The solution itself came to 0.50 W/(m K), as a mean over directions. That and the figures below may be far off, and count as no values. In our tests, crystals that were too anharmonic mostly came out at 0.4 to 0.9 times their measured conductivities, but CuI at 4 times. The force constants were fitted to the forces in 166 randomly displaced supercells, with Born charges found by perturbation theory with r²SCAN.", "By direction, the solution came to 0.57 W/(m K) in the plane of a and b, and 0.34 along c. The lowest isn't settled, since much of it is tunnelling between modes, which this method overestimates across weakly bound layers or chains.", "The heat capacity is 1.34 MJ/(m³ K). In displacements as large as classical thermal motion's, the cubic forces are 29% of the harmonic ones. The strongest bonds set that figure, which says little of a loosely held atom. Over all the modes, most of which carry little heat, the phonons' widths are on average 27.2% of their frequencies. Four-phonon collisions make 23% of the scattering of those that carry the heat.", "Half of the heat is carried by phonons below 27 cm⁻¹, and nine tenths below 105, in a spectrum that reaches 182. Half is carried by free paths of over 3.1 nm, in modes that hold 1.1% of the heat capacity. Half is carried by phonons that are faster than 1.5 km/s, and half by those that live longer than 2.1 ps. These medians follow whichever modes still carry the heat, so more scattering can raise them.", "By frequency, in steps of 20 cm⁻¹ from zero, the shares of the heat are 39, 29, 10, 7, 4, 3 and 4%, with 4% above 140. By branch, counted from the lowest at each wavevector, the first 6 carry 25, 21, 30, 3, 3 and 3%, and the other 9 together 15%.", "These are the 8 modes with the largest shares of the heat on this mesh of 2,601 wavevectors, each with its number of equivalent wavevectors, its frequency, speed and lifetime, and their joint share: branch 3 at q = (0, 0, 1/3), ×2, 9 cm⁻¹, 2.4 km/s, 62 ps, 5.2%; branch 1 at q = (1/17, 0, 0), ×6, 9 cm⁻¹, 1.8 km/s, 18 ps, 3.9%; branch 3 at q = (1/17, 0, 0), ×6, 18 cm⁻¹, 3.2 km/s, 5.4 ps, 3.5%; branch 3 at q = (1/17, 0, 1/3), ×6, 19 cm⁻¹, 2.8 km/s, 7.7 ps, 3.2%; branch 1 at q = (0, 1/17, 1/3), ×6, 9 cm⁻¹, 1.3 km/s, 32 ps, 2.7%; branch 2 at q = (1/17, 0, 0), ×6, 10 cm⁻¹, 1.8 km/s, 9.4 ps, 1.9%; branch 3 at q = (0, 1/17, 1/3), ×6, 21 cm⁻¹, 2.9 km/s, 4.1 ps, 1.8%; branch 1 at q = (0, 0, 1/3), ×2, 6 cm⁻¹, 1.6 km/s, 46 ps, 1.7%. The modes nearest Γ also stand for the longer waves that the mesh misses, so their shares, and those of the lowest frequencies, depend on the mesh. The four-phonon rates are sampled at random, so the lifetime and share of a mode that is scattered mostly that way can be far off.", "It would be 13% higher without four-phonon scattering, the same with one isotope of each element, and the same by relaxation times, which treat every collision as resisting the flow. Tunnelling between modes gives 61% of it, or 0.30 W/(m K), which is left out of the shares of the heat above. Our own correction for the longest sound waves, which phono3py's mesh samples poorly, gives 4% of the conductivity. In grains of 100 nm, whose walls scatter every phonon, it is 0.47 W/(m K), or 94% as much. Of the heat in those grains, tunnelling aside, half is carried below 31 cm⁻¹ and nine tenths below 114, and the lowest three branches carry 73%. Tunnelling isn't calculated again for the mean values without four-phonon scattering, with one isotope of each element and in grains, but is held at 0.30 W/(m K).", "By the fitted force constants, the lowest optical mode at Γ is 49 cm⁻¹, moving the atoms mostly perpendicular to c, with 70% of its kinetic energy on Sb (55% on Sb2 and 16% on Sb1) and 26% on Te (26% on Te1); and the lowest mode of the waves that double the cell, at q = (0, 0, 3/2), is 17 cm⁻¹, moving the atoms mostly perpendicular to c, with 57% of its kinetic energy on Sb (29% on Sb2 and 27% on Sb1) and 35% on Te (18% on Te2 and 17% on Te1). Under 40 cm⁻¹ the fit can be off by tens of cm⁻¹, and can hide a weak instability.", "At 600 K its phonons are strongly damped. Heat then also shifts their frequencies, which is left out, and can change the value by a third or more.", "A separate calculation of its harmonic spectrum, by frozen waves, found no imaginary mode at its own wavevectors.", "The remaining notes are on the crystal's structure and ground state.", "The crystal lies 30 meV per atom above another structure of this formula, a measured one (COD 9007591) in space group R-3m."]}, "run_times": {"this_property": ["Drawing of randomly displaced supercells: 1 s on 4 vCPUs (Intel Xeon).", "r²SCAN+rVV10 single point, 170 runs: from 9 s (20 atoms, 24 k-points) to 30 s (25 atoms, 36 k-points) on 16 vCPUs (AMD EPYC), summing to 51 min.", "r²SCAN DFPT permittivity and Born charges with their ground state (5 atoms, 338 k-points, 1,728-point k-mesh for the density and further k-points of its own for the field's response): 80 s on 16 vCPUs (AMD EPYC).", "phono3py and FourPhonon, phonon Boltzmann transport with three-phonon scattering and randomly sampled four-phonon processes, after a fit of force constants to given forces (5 atoms, 2,601 three-phonon q-points): 3.4 min on 16 vCPUs (Intel Xeon).", "Together these used 15 vCPU-hours."]}}